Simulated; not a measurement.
{"formula": "Nb2Ge", "space_group": "I4/mcm", "property": "optical response and colour of a metal", "method": {"name": "r²SCAN", "program": "dft", "known_error": "In our tests on 21 metals, its reflectance near 633 nm missed the measured one by 4 percentage points in the median, but by 19 to 28 in copper, TiN and AuAl₂, and in an earlier test by 38 in VN."}, "notes": ["The spectrum is that of independent particles, without local fields or spin–orbit coupling. The free electrons' damping isn't calculated, but taken as 0.1 eV. The transitions between bands are smeared by 0.1 eV, and their lifetimes, which would smooth peaks and dips, are left out.", "A reflectance is a flat surface's at normal incidence, and the colour is that of its mirror reflection in daylight. They and ε are means over polarisations. The film is free-standing and has that mean ε, and the sunlight is AM1.5G. The sphere is far smaller than the wavelength, and a value for a range is a mean over photon energy.", "The lowest plasmon is taken as the first energy at which ε₁ rises through zero with an ε₂ under 2, or under 5 if that zero is sharp. The strongest peak of energy loss can lie far higher. Over 8 eV ε₁ often grazes zero, so the plasmon can be many eV wide, and another zero could have counted. Its energy hasn't been tested against measurement."], "caution": "The crystal's structure or ground state is in some doubt; see the notes after the results.", "values": {"unscreened_plasma_energy_of_free_electrons_eV": 3.44, "least_unscreened_plasma_energy_over_polarisations_eV": 3.11, "polarisation_of_plasmon_and_onset": "along c", "lowest_plasmon_eV": 19.66, "interband_onset_eV": null, "reflectance_percent": {"450 nm": 53, "550 nm": 54, "633 nm": 58, "650 nm": 58}, "permittivity_at_633_nm": {"ε1": -0.27, "ε2": 26}, "interband_ε2": {"0.5 eV": 79, "0.75 eV": 50, "1 eV": 32, "1.25 eV": 27, "1.5 eV": 29, "2 eV": 25, "3 eV": 15, "5 eV": 9.9}, "plasmonic_quality_−ε1/ε2_at_633_nm": 0.01, "colour_CIELAB": {"L*": 79, "a*": 2, "b*": 2, "C*": 3}, "sunlight_absorbed_by_an_opaque_piece_percent": 42, "daylight_through_a_10_nm_film_percent": 20, "width_of_hyperbolic_range_eV": 0.0, "absorption_of_a_small_sphere_in_water_um2_per_um3": {"400 to 700 nm": 13, "700 to 1350 nm": 4.8}, "mean_interband_ε2_from_800_to_2500_nm": 40}, "structure": {"cell": {"a": 6.195, "c": 5.325}, "sites": [["Nb", "8h", 0.1595, 0.6595, 0], ["Ge", "4a", 0, 0, 0.25]], "relaxed_in": "r²SCAN", "starting_structure": "a calculated one from the Alexandria database"}, "ground_state": {"method": "r²SCAN", "program": "dft", "energy_above_hull_meV_per_atom": 85, "magnetic_order": "none"}, "notes_on_the_results": {"notes": ["The free electrons' plasma energy is 3.44 eV (3.1 across c and 4.0 along c). The plasmon is given for light polarised along c, where the crystal conducts best. That polarisation's ε₁ first rises through zero at 1.26 eV, but with an ε₂ of 20 that is too damped to count as a plasmon. The lowest zero that is sharp, or has little loss, is the plasmon at 19.66 eV.", "Up to 8 eV, the mean ε₂ of the transitions between bands has a local peak of 12 at 6.2 eV. For light polarised along c, the ε₂ of the transitions between bands is already over 1 at 0.3 eV, the lowest energy that is looked at, so no onset is given. A clear window, in which it stays under 1 just above the plasmon, is looked for only where the plasmon lies under 5 eV.", "At 633 nm, by axis, ε is −2.6 + 28i across c and 4.4 + 22i along c. Depending on the polarisation, it reflects 61% across c and 52% along c, a contrast of 9 points.", "The absorption of a small sphere of it in water has no strong, clear peak between 0.5 and 5 eV, but rises to 47 μm² per μm³ by 5 eV. The sphere's plasmon needs ε₁ near −3.5 and a small ε₂.", "From 1.82 eV to 4.35 eV, ε₁ is negative for one polarisation and positive for another, and that is the widest of several such stretches. But to count as hyperbolic it has to be larger in size than ε₂ in both, and no such range is 0.05 eV wide. Within that stretch it comes nearest at 3.56 eV, where ε is −2.0 + 13i across c and 2.5 + 12i along c.", "The remaining notes are on the crystal's structure and ground state.", "The crystal lies 85 meV per atom above another structure of this formula, one from Alexandria in space group Pnma."]}, "run_times": {"this_property": ["r²SCAN single point with independent-particle optics (6 atoms, 576 k-points, 288-point k-mesh for the optics, 92 bands, k·p interpolation between the k-points): 45 s on 4 vCPUs (AMD EPYC)."]}}